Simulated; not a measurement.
{"fragment": "COH", "formula": "CHO", "face": "δ-Ni₂Si(100)", "about": "Part of a network of reactions for the thermal atomic layer deposition of Ni2Si on itself. The slab was cut from the crystal at rev-vdW-DF2's lattice (a = 5.016, b = 3.715, c = 7.040 Å), and is 6.9 Å thick, with its lowest 44% of atoms held and Ni outermost. In rev-vdW-DF2 it had the lowest surface energy, by only 1 to 3%, of 57 endings of 9 low-index faces that aren't polar, each in its smallest cell, at chemical potentials midway between those of the film's equilibria with its two neighbouring solids. In rev-vdW-DF2's tests of this slab with Cl, CO and an adatom, a finer k-mesh than the energies' moved an energy of adsorption by up to 0.007 eV (0.5%), a wider cell (where the site was the same) by 0.009 eV (0.7%), and more held layers by 0.07 eV (5.0%), where the percentages are of those energies' mean size. The film is taken to be this form of the crystal, though it may grow in another, or be amorphous.", "method": "Plane-wave PAW DFT. rev-vdW-DF2 made the structures and vibrations, from starts that learned potentials proposed, and r²SCAN+rVV10, optB88-vdW and RPBE are single points on those structures. optB88-vdW is close kin to rev-vdW-DF2, so their agreement shows little, and RPBE has no dispersion, so it binds large fragments too weakly. A star marks what is adsorbed. Each fragment is alone in its cell on a clean face, where a film that grows is crowded and rough. Energies are electronic, with no zero-point energy unless they say so. The slab is Ni48Si24, with its lowest 32 atoms held, in a cell of 1.05 nm² by 22.5 Å, with a dipole correction. Its k-mesh is 2×2 shifted for structures and 3×3 for energies, which are extrapolated from a Gaussian smearing of 0.2 eV. Each energy had a search for lower electronic states. rev-vdW-DF2's also tested for a magnet, and the other methods have spin only where it found one. Free molecules and solids were relaxed in rev-vdW-DF2 too, in cells and meshes of their own, and each method has one cutoff for them and the slab. Atoms count as bonded within 1.22 times the sum of their covalent radii plus 0.1 Å, and hollows of different stacking aren't told apart. Wavenumbers are with the slab held still, so by the reduced mass the stretch of a bond to one of its atoms is too low, by up to about half where that atom is much the lighter.", "search": "The learned potential PET-MAD relaxed 40 starts, which were made by docking it at random sites. It then tried 16 changes to the lowest. Another learned potential relaxed 96 more starts. DFT relaxed 5 of the proposed structures.", "known_errors": ["Against 9 binding energies of H, O and small molecules on Ru, Rh and Ir, derived from measurements, the mean absolute error was 0.33 eV (29% of the mean size) in rev-vdW-DF2, 0.49 (43%) in r²SCAN+rVV10, 0.33 (29%) in optB88-vdW and 0.29 (25%) in RPBE. In rev-vdW-DF2, all of them were too strong. RPBE's error is mostly that of NH₃ and two alkanes, which it binds too weakly or not at all. In rev-vdW-DF2, 7 differences between them of over 0.2 eV (0.61 on average) were 25% off, and 100% had the right sign. So rev-vdW-DF2 missed our pass mark (0.2 eV and 25%, with differences under 50% off and 85% right in sign). Trends between faces are barely tested. No measured case had a halogen, a precursor or a large ligand, or was on Mo or a compound.", "A random 75 early fragments were searched again, about three times as hard and from another seed. In rev-vdW-DF2 that found a state over 0.1 eV lower (3% of a mean formation energy) in 6 of them, by at most 0.8 eV. The larger ones among them had had about 50 to 65 starts on PET-MAD, where later ones have 112."], "first_starts_that_became_something_else_on_PET-MAD": {"CO* + H*": 7}, "formation_energy_eV": {"reaction": "CH4(g) + H2O(g) → COH* + 2.5 H2(g)", "rev-vdW-DF2": 2.22, "r²SCAN+rVV10": 2.33, "optB88-vdW": 2.25, "RPBE": 2.76, "range": "0.54 eV, 23% of their mean size (0.11 eV without RPBE)", "signs": "agree"}, "in_rev-vdW-DF2": {"bonded": "C to 2 Ni and 1 Si", "bonds_to_the_slab_Å": {"C1–Ni(s)": [1.89, 1.9], "C1–Si(s)": [2.16]}, "own_bonds_Å": {"C1–O2": 1.34, "O2–H3": 0.98}, "bader_charge_e": -0.45, "bader_charges_e": {"C1": 0.05, "O2": -1.07, "H3": 0.57}, "work_function_eV": {"clean": 4.95, "with_it": 4.66}, "d_band_centre_of_the_bonded_atoms_when_clean_eV": -1.33, "largest_move_of_a_slab_atom_Å": 0.28, "wavenumbers_cm-1": "71 180 294 332 414 521 1113 1196 3496", "poses_and_their_eV_above_it_on_the_structures_mesh": [["C to 2 Ni and 1 Si", 0.0], ["C to 2 Ni", 0.07], ["C to 2 Ni", 0.1]], "structure_Å": "C1 0.00 0.00 0.95; O2 0.07 0.16 2.27; H3 0.75 -0.43 2.66; Si(s) 0.80 0.86 -0.87; Ni(s) 1.05 -1.29 0.04; Ni(s) -1.35 0.98 0.05"}, "run_times": ["a search for a fragment's poses with the learned potential PET-MAD (75 atoms): 189 s on 16 vCPUs (AMD EPYC).", "relaxations with a learned potential, and not DFT (75 atoms): 20 s on one shared H100.", "rev-vdW-DF2 relaxation of a slab, 6 runs (72 to 75 atoms): 23 to 124 s each on 16 vCPUs (AMD EPYC, Intel Xeon).", "rev-vdW-DF2 single point on a slab, with a search for lower electronic states, 4 runs (72 to 75 atoms): 21 to 284 s each on 16 vCPUs (AMD EPYC).", "r²SCAN+rVV10 single point on a slab, with a search for lower electronic states, 2 runs (72 to 75 atoms): 89 to 235 s each on 16 vCPUs (AMD EPYC).", "optB88-vdW single point on a slab, with a search for lower electronic states, 2 runs (72 to 75 atoms): 32 to 38 s each on 16 vCPUs (AMD EPYC).", "RPBE single point on a slab, with a search for lower electronic states, 2 runs (72 to 75 atoms): 26 to 27 s each on 16 vCPUs (AMD EPYC).", "rev-vdW-DF2 force constants of an adsorbate by finite differences in the DFT code (75 atoms): 156 s on 16 vCPUs (AMD EPYC)."]}